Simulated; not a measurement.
{"formula": "Sc5SbSe5", "space_group": "C2/m", "property": "band gap", "method": {"name": "HSE06, without phonons or spin–orbit coupling, but for the values that name the coupling", "program": "dft", "known_error": "In our tests HSE06 closed several narrow gaps, of up to 0.3 eV, and an optical one of 0.75 eV. A zero can also be false where the real crystal has a lower symmetry."}, "notes": ["The calculation keeps the crystal's symmetry, so it could miss a gap that needs orbitals or charges to order, or atoms to pair."], "values": {"band_gap_eV": 0.0, "band_gap_with_spin_orbit_eV": 0.0}, "structure": {"cell": {"a": 12.305, "b": 5.545, "c": 7.801, "beta": 108.23}, "sites": [["Sc", "2a", 0, 0, 0], ["Sc", "4i", 0.3316, 0, 0.6544], ["Sc", "4i", 0.3342, 0, 0.1802], ["Sb", "2b", 0, 0.5, 0], ["Se", "2d", 0, 0.5, 0.5], ["Se", "4i", 0.1647, 0, 0.3344], ["Se", "4i", 0.1714, 0, 0.8391]], "relaxed_in": "r²SCAN", "starting_structure": "a calculated one from the Alexandria database"}, "ground_state": {"method": "r²SCAN", "program": "dft", "energy_above_hull_meV_per_atom": 38, "band_gap_eV": 0.0, "band_gap_with_spin_orbit_eV": 0.0, "magnetic_order": "none"}, "notes_on_the_results": {"notes": ["When HSE06 is made self-consistent with spin–orbit coupling, there is still no gap."]}, "run_times": {"this_property": ["HSE06 single point with band energies (11 atoms, 75 k-points, bands at 10 k-points): 5.5 min on 16 vCPUs (AMD EPYC).", "r²SCAN+SOC single point with band energies (11 atoms, 120 k-points, with a search for the band edges over many further k-points): 27 s on 16 vCPUs (AMD EPYC).", "HSE06+SOC single point with band energies (11 atoms, 75 k-points, bands at 4 k-points): 18 min on 32 vCPUs (AMD EPYC).", "Together these used 11 vCPU-hours."]}}